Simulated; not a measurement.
{"formula": "La6AlTe5", "space_group": "C2/m", "property": "relaxed structure and formation energy", "method": {"name": "r²SCAN+rVV10", "program": "dft"}, "notes": ["A learned potential took the relaxation's first steps, and DFT finished it. No distortion of lower symmetry was looked for, except any that an order of spins or orbitals brings, so the crystal may be unstable against one.", "The values with spin–orbit coupling rest on a further run, with no atom moved. All the others leave it out.", "The hull is built from a list of measured and predicted phases of these elements, in the same method. Most of those were relaxed by a learned potential and then loosely by DFT, which in a few left the potential's cell as it was.", "The states at the Fermi level are averaged over about 0.1 eV.", "A label such as La1 counts that element's sites, in the structure's order.", "The formation energy is relative to double hcp La, fcc Al and trigonal Te.", "Our list of phases has no other structure of this formula, so none was compared."], "structure": {"cell": {"a": 7.927, "b": 13.722, "c": 7.922, "beta": 109.47}, "sites": [["La", "4i", 0.2388, 0, 0.7561], ["La", "8j", 0.2405, 0.1605, 0.2413], ["Al", "2a", 0, 0, 0], ["Te", "2d", 0, 0.5, 0.5], ["Te", "4g", 0, 0.3342, 0], ["Te", "4h", 0, 0.1716, 0.5]], "relaxed_in": "r²SCAN+rVV10", "before_relaxation": {"source": "a calculated one from the Alexandria database", "space_group": "C2/m", "cell": {"a": 7.95, "b": 13.73, "c": 7.935, "beta": 109.43}, "sites": [["La", "4i", 0.2399, 0, 0.7559], ["La", "8j", 0.2415, 0.1609, 0.242], ["Al", "2a", 0, 0, 0], ["Te", "2d", 0, 0.5, 0.5], ["Te", "4g", 0, 0.3341, 0], ["Te", "4h", 0, 0.1711, 0.5]]}}, "values": {"formation_energy_eV_per_atom": -1.607, "energy_above_hull_meV_per_atom": 6, "cohesive_energy_eV_per_atom": 5.08, "band_gap_eV": 0.0, "states_at_fermi_level_per_eV_per_atom": 0.5, "unenhanced_sommerfeld_coefficient_mJ_per_K2_per_mol_of_atoms": 1.17, "density_g_per_cm3": 6.13, "volume_Å3_per_atom": 33.85, "magnetic_order": "none", "formation_energy_with_spin_orbit_eV_per_atom": -1.602, "band_gap_with_spin_orbit_eV": 0.0, "states_at_fermi_level_with_spin_orbit_per_eV_per_atom": 0.5, "dimensions_of_bonding": 3, "is_polar": false, "nearest_neighbours_Å": {"La–Al": 3.12, "La–Te": 3.23}, "neighbours": {"La1": "1 Al at 3.12 Å and 5 Te (2 at 3.25, 2 at 3.27 and 1 at 3.35 Å)", "La2": "1 Al at 3.12 Å and 5 Te at 3.23 to 3.31 Å", "Al": "6 La at 3.12 Å [octahedron]", "Te1": "6 La (4 at 3.24 and 2 at 3.35 Å)", "Te2": "6 La (2 at 3.24 and 4 at 3.25 Å)", "Te3": "6 La (2 at 3.23, 2 at 3.27 and 2 at 3.31 Å)"}, "lowest_mixture_of_other_formulas": [{"formula": "LaTe", "space_group": "Fm-3m", "share_of_atoms": 0.833, "formation_energy_eV_per_atom": -1.842, "structure_is_from": "the Materials Project"}, {"formula": "LaAl", "space_group": "Cmcm", "share_of_atoms": 0.167, "formation_energy_eV_per_atom": -0.467, "structure_is_from": "the Materials Project"}], "energy_above_that_mixture_meV_per_atom": 6}, "notes_on_the_results": {"notes": ["Through its 5 Te, each La shares edges with 8 La, and corners with 9 La (La–Te–La 85 to 180°). That count leaves out Al.", "The relaxed crystal is itself among the listed phases, one from Alexandria.", "No lower state came from starting with parallel spins."], "on_the_method": {"known_error": "On compounds with a large volume per atom in our tests, it missed measured formation enthalpies by 0.06 eV per atom and volumes by 1.7% on average. Its competing phases and elements may have used any of our builds. Put on one zero, their energies agreed within 0.13 meV per atom in nine of ten, but about one magnetic run in fifty ended in another state."}}, "run_times": {"relaxation_and_ground_state": ["The learned potential PET-MAD, first guess at the structure, which DFT may not use (12 atoms): 10 s on 4 vCPUs (Intel Xeon).", "r²SCAN+rVV10 single point (12 atoms, 3×3×3 k-mesh, spin-polarised): 39 s on 4 vCPUs (AMD EPYC).", "r²SCAN+rVV10 single point, 4 runs (12 atoms): from 10 s (100 k-points, light settings) to 19 s (240 k-points) on 16 vCPUs (AMD EPYC), summing to 63 s.", "r²SCAN+rVV10 relaxation (12 atoms, 96 k-points, 4 steps): 25 s on 16 vCPUs (AMD EPYC).", "r²SCAN+rVV10 single point with band energies (12 atoms, 5×5×5 k-mesh, bands at 193 k-points): 28 s on 16 vCPUs (AMD EPYC).", "r²SCAN+rVV10 single point with density of states (12 atoms, 60 k-points, 480-point k-mesh for the density of states): 24 s on 16 vCPUs (AMD EPYC).", "r²SCAN+rVV10+SOC single point with density of states (12 atoms, 60 k-points, 480-point k-mesh for the density of states): 1.8 min on 16 vCPUs (AMD EPYC).", "Together these used 70 vCPU-minutes."]}}